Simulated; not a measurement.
{"formula": "PdC6N4H8Cl2", "space_group": "P-1", "property": "band gap under pressure", "method": {"name": "r²SCAN+rVV10, from cells of slightly less and more volume with the shape and atoms relaxed, at 0 K", "program": "dft", "known_error": "In our tests of r²SCAN on nine mostly stiff crystals without moments, the gap's dE/d ln V was on average 1.0 eV from the measured one and its dE/dP 7 meV per GPa, though a soft crystal's error per GPa can be many times that."}, "notes": ["The remaining notes are on the crystal's structure and ground state.", "In a crystal of molecules, the gap in r²SCAN+rVV10 was typically 35 to 45% narrower than by G₀W₀ in our tests."], "caution": "Some of these results are doubtful; see the notes after them.", "structure": {"cell": {"a": 3.798, "b": 7.124, "c": 8.642, "alpha": 93.48, "beta": 101.39, "gamma": 91.6}, "sites": [["Pd", "1a", 0, 0, 0], ["C", "2i", 0.2908, 0.7707, 0.5873], ["C", "2i", 0.388, 0.6131, 0.6692], ["C", "2i", 0.4681, 0.9223, 0.6842], ["N", "2i", 0.3381, 0.1393, 0.1835], ["N", "2i", 0.3916, 0.3273, 0.1948], ["H", "2i", 0.1185, 0.776, 0.4726], ["H", "2i", 0.2694, 0.4031, 0.1048], ["H", "2i", 0.3197, 0.4653, 0.6432], ["H", "2i", 0.4659, 0.0707, 0.6679], ["Cl", "2i", 0.0294, 0.7303, 0.1386]], "relaxed_in": "r²SCAN+rVV10", "starting_structure": "a measured one from the Crystallography Open Database"}, "values": {"gap_slope_with_pressure_meV_per_GPa": null, "gap_slope_with_log_volume_eV": null, "least_direct_gap_slope_with_log_volume_eV": null, "hydrostatic_bulk_modulus_GPa": null}, "ground_state": {"method": "r²SCAN+rVV10", "program": "dft", "energy_above_hull_meV_per_atom": 268, "band_gap_eV": 2.3, "magnetic_order": "none"}, "notes_on_the_results": {"notes": ["Under pressure the cell's shape doesn't follow smoothly, so the numbers that follow may be far off, and don't count as results. With 2% less and more volume (steps of 0.02 in ln V), and the shape and atoms relaxed, the pressure changes by +0.25 and −0.20 GPa, which is a bulk modulus of 11.3 GPa. Each 1% of volume changes a by 0.87%, b by 0.60% and c by −0.68%, and the angles too. The r²SCAN+rVV10 gap changes by −4 meV when squeezed and by +4 meV when stretched, so dE/d ln V is 0.19 eV and dE/dP is −17.0 meV per GPa. The least direct gap changes by −20 meV when squeezed and by +32 meV when stretched. Those make no single slope. The squeezed side alone gives a dE/d ln V of 0.99 eV and the stretched side 1.59, and neither counts as a result.", "Its elastic constants didn't settle whether the structure is mechanically stable, and these results are for it with its symmetry kept.", "The remaining notes are on the crystal's structure and ground state.", "Its volume ends 6% smaller and its cell's a ends 7% shorter than in the measured structure from which it began. The calculation leaves out thermal and zero-point expansion."]}, "run_times": {"this_property": ["r²SCAN+rVV10 relaxation in a fixed cell, 11 runs (21 atoms, 180 k-points): from 9 s (1 step) to 50 s (9 steps) on 16 vCPUs, summing to 4.3 min.", "r²SCAN+rVV10 single point with band energies, 3 runs (21 atoms, 48 k-points): from 5 s (bands at 79 k-points) to 8 s (bands at 80 k-points) on 16 vCPUs (AMD EPYC), summing to 20 s.", "Together these used 74 vCPU-minutes."]}}